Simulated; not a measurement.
{"formula": "GaN", "space_group": "F-43m", "property": "a first look at the phonon spectrum and its stability", "method": {"name": "harmonic phonons in a learned potential, starting from the crystal as relaxed in r²SCAN", "program": "the learned potential PET-OMat", "settings": {"potential": "PET-OMat"}, "run_in": "PET-OMat", "by_quantity": ["standard entropy: PET-OMat, harmonic, on a structure that the potential relaxed and DFT didn't, at 298 K", "heat capacity: PET-OMat, harmonic, at constant volume, on a structure that the potential relaxed and DFT didn't, at 298 K", "highest phonon at Γ without LO–TO splitting: PET-OMat, harmonic, on a structure that the potential relaxed and DFT didn't"], "in_general": "The potential, and not DFT, relaxes the crystal. Force constants come from moving each atom in a supercell. A potential has no electric fields or spins, so the LO–TO splitting is missing. In PET-MAD, 14 of 217 non-magnetic crystals known at room temperature have imaginary modes, and nine in ten of the stable ones' entropies lie within 8% of measured ones (CRC Handbook; Robie and Hemingway, 1995). The potential gives the forces, and no DFT is run. Our own scripts relax the crystal, and find the force constants and frequencies at the calculated wavevectors. phonopy interpolates, and the scripts sum over its modes."}, "notes": ["Dispersion: every mode's frequency in cm⁻¹ along three lines from Γ, in the reciprocal axes of the conventional cell, up to the wave that doubles the primitive cell. A point with * is interpolated."], "values": {"has_no_imaginary_phonon_by_a_learned_potential": true, "lowest_optical_phonon_at_Γ_(negative_if_imaginary)_by_a_learned_potential_in_cm⁻¹": 513, "highest_phonon_at_Γ_without_the_LO_shift_by_a_learned_potential_in_cm⁻¹": 513, "lowest_phonon_among_the_waves_that_double_the_cell_(negative_if_imaginary)_by_a_learned_potential_in_cm⁻¹": 135, "most_imaginary_phonon_(negative_or_0_if_there_is_none)_by_a_learned_potential_in_cm⁻¹": 0, "top_of_the_phonon_spectrum_by_a_learned_potential_in_cm⁻¹": 693, "mean_phonon_frequency_by_a_learned_potential_in_cm⁻¹": 398, "ratio_of_the_lowest_phonon_gap's_upper_edge_to_its_lower_(1_if_there_is_no_gap)_by_a_learned_potential": 1.55, "zero-point_energy_by_a_learned_potential_in_meV_per_atom": 74.0, "vibrational_entropy_at_298_K_by_a_learned_potential_in_J/(K·mol_of_atoms)": 16.9, "harmonic_heat_capacity_at_298_K_by_a_learned_potential_in_J/(K·mol_of_atoms)": 18.0}, "structure": {"cell": {"a": 4.498}, "sites": [["Ga", "4a", 0, 0, 0], ["N", "4c", 0.25, 0.25, 0.25]], "relaxed_in": "r²SCAN", "starting_structure": "a calculated one from the Open Quantum Materials Database"}, "notes_on_the_results": {"notes": ["Harmonic phonons in the learned potential PET-OMat, which learned PBE, from moving each atom in a supercell at least 15 Å across. The potential itself relaxed the crystal, to 11.76 Å³ per atom, and every value here is for that structure, which DFT didn't relax. The potential has no electric fields, so a polar insulator's LO–TO splitting is missing, and the top of its spectrum may be too low.", "Stability: no mode is imaginary at the wavevectors that were calculated, and the interpolation finds none between them, though it can miss a weak instability to a uniform strain.", "At Γ the optical modes are at 513 (×3) cm⁻¹. The whole spectrum's top is 693 cm⁻¹.", "On the zone's boundary, where a wave doubles the cell, the lowest mode at each point is 135 cm⁻¹ at L and 185 cm⁻¹ at X. The softest has 89% of its kinetic energy on Ga and 11% on N, and moves the atoms mostly across the wavevector. Ga moves furthest.", "Branches, with each element's share of their kinetic energy: 3 from 0 to 330 cm⁻¹ (93% Ga); 3 from 513 to 693 cm⁻¹ (93% N). The gap between them is 183 cm⁻¹ wide, and the frequency of its upper edge is 1.55 times that of its lower edge.", "The mean frequency is 398 cm⁻¹. By element it is 230 for Ga and 565 for N. At 298 K the root-mean-square displacement along one axis is 0.059 Å for Ga and 0.063 Å for N.", "The zero-point energy is 74.0 meV per atom, and the vibrational free energy, with it, is 52 meV per atom at 298 K, −26 at 600 K and −183 at 1000 K. At 298 K the entropy is 16.9 and the heat capacity at constant volume 18.0 J/(K·mol of atoms), which is 72% of 3R. These leave out anharmonicity, thermal expansion and any part of the electrons or spins.", "Along (ζ, 0, 0), ζ = 0: 0 (×3), 513 (×3); ζ = 1/4*: 94 (×2), 113, 532 (×2), 619; ζ = 1/2: 144 (×2), 224, 549 (×2), 676; ζ = 3/4*: 174 (×2), 302, 567 (×2), 658; ζ = 1: 185 (×2), 330, 572 (×2), 646.", "Along (ζ, ζ, 0), ζ = 0: as above; ζ = 1/4: 83, 119, 176, 519, 539, 680; ζ = 1/2: 145, 205, 269, 538, 590, 656; ζ = 3/4: 177, 227, 300, 562, 602, 643; ζ = 1: 185 (×2), 330, 572 (×2), 646.", "Along (ζ, ζ, ζ), ζ = 0: as above; ζ = 1/8*: 67 (×2), 120, 520 (×2), 616; ζ = 1/4*: 106 (×2), 219, 532 (×2), 686; ζ = 3/8*: 126 (×2), 299, 535 (×2), 659; ζ = 1/2: 135 (×2), 324, 535 (×2), 656."]}, "run_times": {"this_calculation": ["The learned potential PET-OMat, relaxation, and finite-displacement phonons in a supercell (256 atoms, 12 displacements): 13 s on 4 vCPUs (AMD EPYC).", "phonopy, phonon spectrum and thermal properties from given force constants (2 atoms): 2 s on 4 vCPUs (Intel Xeon).", "phonopy, phonon dispersion from given force constants (2 atoms): 2 s on 4 vCPUs (Intel Xeon).", "Together these used 68 vCPU-seconds."]}}